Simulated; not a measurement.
{"formula": "YInS2", "space_group": "R3m", "property": "Raman spectrum", "method": {"name": "harmonic modes at Γ, from force constants by displacements in r²SCAN+rVV10, and Born charges and Raman tensors by perturbation theory in r²SCAN, with Placzek's formula for a powder's areas at 532 nm and 300 K, off resonance", "program": "The DFT code, with our own scripts for the modes, their symmetries and their areas", "known_error": "In our tests on 40 insulators, half of 110 measured Raman lines were met within 1.4%, and nine in ten within 7%; the line of largest area was the one that is measured strongest in 8 of 10 crystals (whose spectra we took from memory), and no efficiency was set against a measured one."}, "notes": ["Strongest means of largest area. Widths aren't calculated, and a narrow line may stand taller.", "Only a few kinds of bond are examined in naming a mode's motion, so it may also stretch others.", "Stability away from Γ wasn't calculated."], "caution": "Some of these results are doubtful; see the notes after them.", "structure": {"cell": {"a": 3.946, "c": 22.658}, "sites": [["Y", "3a", 0, 0, 0], ["In", "3a", 0, 0, 0.1708], ["S", "3a", 0, 0, 0.3986], ["S", "3a", 0, 0, 0.5976]], "relaxed_in": "r²SCAN+rVV10", "starting_structure": "a calculated one from the Alexandria database"}, "values": {"lines_allowed_by_symmetry": 6, "strongest_line_cm-1": 69, "strongest_line_percent_of_area": 42, "strongest_line_efficiency_1e-9_per_cm_per_sr": 1300, "total_efficiency_1e-9_per_cm_per_sr": 3100, "lines": [{"frequency_cm-1": 40, "symmetry": "E", "area_percent_of_strongest": null, "kinetic_energy_and_motion": "In 57%, Y 27%, S 16%"}, {"frequency_cm-1": 69, "symmetry": "A1", "area_percent_of_strongest": 100, "kinetic_energy_and_motion": "In 52%, S 41%"}, {"frequency_cm-1": 192, "symmetry": "E", "area_percent_of_strongest": 28, "kinetic_energy_and_motion": "S 69%, Y 31%; stretches Y–S"}, {"frequency_cm-1": 214, "symmetry": "E", "area_percent_of_strongest": 24, "kinetic_energy_and_motion": "S 91%; stretches Y–S"}, {"frequency_cm-1": 233, "symmetry": "A1", "area_percent_of_strongest": 15, "kinetic_energy_and_motion": "Y 58%, S 37%; stretches Y–S"}, {"frequency_cm-1": 273, "symmetry": "A1", "area_percent_of_strongest": 71, "kinetic_energy_and_motion": "S 98%"}], "optical_modes_by_where_symmetry_allows_them": {"Raman and infrared": "3A1 + 3E"}, "mean_electronic_permittivity": 7.98}, "ground_state": {"method": "r²SCAN+rVV10", "program": "dft", "energy_above_hull_meV_per_atom": 84, "magnetic_order": "none"}, "notes_on_the_results": {"notes": ["Its lines under 50 cm⁻¹ aren't counted among the strongest, in the shares or in the efficiencies. They lie close to the laser's own line, and their areas go nearly as the inverse square of an unsure frequency. As calculated, and in percent of the strongest line above 50 cm⁻¹, the area is 237 at 40 cm⁻¹.", "The line at 273 cm⁻¹ is 71% as strong as the strongest, so the calculation's error could make them change places.", "In the vibration at 69 cm⁻¹, with the largest move of an atom taken as 0.1 Å, the first-order changes of length include −0.03 to +0.04 Å for Y–S (2.72 to 2.76 Å long).", "For the three strongest lines above 50 cm⁻¹, the sites with at least 15% of the kinetic energy are: In (52%), S1 (23%) and S2 (18%) in the A1 line at 69 cm⁻¹; S1 (56%) and S2 (42%) in the A1 line at 273 cm⁻¹; S2 (66%) and Y (31%) in the E line at 192 cm⁻¹. An element's sites are numbered in the structure's order.", "With a least direct gap of only 2.10 eV in r²SCAN+rVV10, the Raman strengths are rough, and in our test a gap of 1.2 eV gave ZnO the wrong strongest line. They grow fast as a gap narrows, so any error in the gap shows in them, and a laser of 2.33 eV that is near the real gap, or above it, gives other strengths, by resonance.", "Polar modes are given at their transverse frequencies, with only the Raman area that is scattered within about 15 cm⁻¹ of those. Their longitudinal and oblique waves scatter at other frequencies, up to 312 cm⁻¹, and are left out of the lines, the total and the shares.", "The remaining notes are on the crystal's structure and ground state.", "Another structure of this formula, one built by analogy with a form of TlYS₂, in space group R-3m, lies 19 meV per atom below the crystal.", "At its size, the gap in r²SCAN+rVV10 is typically 20 to 40% too narrow, by our tests, and can be under half the real one."]}, "run_times": {"this_property": ["r²SCAN+rVV10 finite-difference Γ-point phonons with their ground state (4 atoms, 196 k-points): 21 s on 16 vCPUs (Intel Xeon).", "r²SCAN DFPT permittivity and Born charges with their ground state (4 atoms, 196 k-points, further k-points of its own for the field's response): 68 s on 4 vCPUs (Intel Xeon).", "r²SCAN DFPT Raman tensors and χ⁽²⁾ with their ground state (4 atoms, 6×6×6 k-mesh, 9×9×9 k-mesh for the density and further k-points of its own for the field's response): 42 s on 16 vCPUs (Intel Xeon).", "Together these used 21 vCPU-minutes."]}}